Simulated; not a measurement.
{"formula": "AuCrTe4", "space_group": "P2/m", "property": "Bader charges", "method": {"name": "r²SCAN+rVV10, with Bader's analysis of the density", "program": "our DFT code", "known_error": "In our tests on over 100 crystals, our DFT code's and VASP's mean charges of an element differed by 0.01 e in the median, and by about 0.3 e at most, in perchlorates, where our DFT code's match a calculation with all the electrons."}, "notes": ["Sites are numbered by element in the order of the structure's list, and are given only where an element's atoms differ by 0.05 e or more.", "A Bader charge is not an oxidation state: in a salt it's usually smaller, and in an alloy it also counts how the atoms share the space.", "Our own script averages the atoms' charges, and gives any maximum of the density on a bond between two like atoms of a non-metal or metalloid to those atoms.", "Electrons between the atoms, as in an electride, count as an atom's unless the density has a maximum there.", "The values leave out spin–orbit coupling.", "The remaining notes are on the crystal's structure and ground state.", "r²SCAN+rVV10 can give a metal moments that are too large, or that the real one lacks, and can choose the wrong order."], "caution": "The crystal's structure or ground state is in some doubt; see the notes after the results.", "values": {"mean_charges_e": {"Au": -0.26, "Cr": 0.98, "Te": -0.18}, "charges_of_unlike_sites_e": {"Te1": -0.32, "Te2": -0.04}, "mean_basin_volumes_Å3": {"Au": 23.9, "Cr": 12.5, "Te": 32.4}}, "structure": {"cell": {"a": 5.529, "b": 4.029, "c": 7.45, "beta": 90.97}, "sites": [["Au", "1a", 0, 0, 0], ["Cr", "1f", 0, 0.5, 0.5], ["Te", "2m", 0.2976, 0, 0.3798], ["Te", "2n", 0.2236, 0.5, 0.8298]], "relaxed_in": "r²SCAN+rVV10", "starting_structure": "a calculated one from the Materials Project"}, "ground_state": {"method": "r²SCAN+rVV10", "program": "our DFT code", "energy_above_hull_meV_per_atom": 0, "magnetic_order": "antiferromagnetic"}, "notes_on_the_results": {"notes": ["The remaining notes are on the crystal's structure and ground state.", "The ground state's bands, in r²SCAN+rVV10, touch or overlap only slightly, and that functional can close a real gap.", "Spin–orbit coupling takes the ground state's density of states at the Fermi level from 0.07 to 0.09 per eV per atom."]}, "run_times": {"this_property": ["Our DFT code, r²SCAN+rVV10 single point with Bader charges (12 atoms, 294 k-points, spin-polarised): 61 s on 16 vCPUs (Intel Xeon)."]}}